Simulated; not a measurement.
{"formula": "Mg2NbNi3Sb3", "space_group": "Cc", "property": "spin–orbit splittings at the band edges", "method": {"name": "r²SCAN with spin–orbit coupling", "program": "dft", "known_error": "In our tests on 11 semiconductors with no atom heavier than tellurium, r²SCAN's split-off energies were typically 5% under the measured ones (in Carrier and Wei, arXiv:cond-mat/0403409), while its gaps are usually too narrow, and its spin splittings have had only one test against measurement (Sakano et al., arXiv:1205.3005)."}, "notes": ["The bands, and so the gap, were made self-consistent with spin–orbit coupling, with no atom moved.", "Coordinates of k are in the reciprocal axes of the conventional cell."], "caution": "The crystal's structure or ground state is in some doubt; see the notes after the results.", "values": {"r²SCAN_gap_without_the_coupling_eV": 0.52, "r²SCAN_gap_with_the_coupling_eV": 0.52, "valence_top_at": "zone-boundary point k = (0, 1, 0)", "conduction_bottom_at": "zone-boundary point k = (0, 1, 0)", "valence_spin_splitting_meV": 0, "valence_spin_splitting_coefficient_α_eV_Å": 0.15, "conduction_spin_splitting_meV": 0, "conduction_spin_splitting_coefficient_α_eV_Å": 0.07}, "structure": {"cell": {"a": 7.361, "b": 12.738, "c": 7.344, "beta": 109.42}, "sites": [["Mg", "4a", 0, 0.0835, 0], ["Mg", "4a", 0.0048, 0.2507, 0.5004], ["Nb", "4a", 0.0059, 0.4169, 0.004], ["Ni", "4a", 0.3628, 0.4162, 0.1212], ["Ni", "4a", 0.3844, 0.2416, 0.6216], ["Ni", "4a", 0.3881, 0.0762, 0.1369], ["Sb", "4a", 0.2465, 0.0839, 0.7541], ["Sb", "4a", 0.2548, 0.2477, 0.2506], ["Sb", "4a", 0.258, 0.4131, 0.7489]], "relaxed_in": "r²SCAN", "starting_structure": "a calculated one from the Open Quantum Materials Database"}, "ground_state": {"method": "r²SCAN", "program": "dft", "energy_above_hull_meV_per_atom": 0, "magnetic_order": "none"}, "notes_on_the_results": {"notes": ["Without the coupling, neither edge is a threefold level that lies clear of the other bands, so no split-off energy is given.", "Spins at the valence edge: the band's two branches lie within 1 meV of each other. Near the zone-boundary point k = (0, 1, 0) they part by 2αk, with a linear coefficient α of 0.15 eV Å roughly along [3 0 2], 0.09 along [0 1 0], and next to nothing at right angles to both. The spins turn the opposite way to k as k goes round the point, in Dresselhaus's pattern. Their component along any one axis makes up at most 72% of their squared length, with each direction of k weighted by its splitting squared. Rashba's pattern makes up 10% of the spins' squared length, with the same weights.", "Spins at the conduction edge: the band's two branches lie within 1 meV of each other. Near the zone-boundary point k = (0, 1, 0) they part by 2αk, with a linear coefficient α of 0.07 eV Å roughly across [2 0 −1] and next to nothing along it. The spins turn the opposite way to k as k goes round the point, in Dresselhaus's pattern. Their component along any one axis makes up at most 51% of their squared length, with each direction of k weighted by its splitting squared. Rashba's pattern makes up 7% of the spins' squared length, with the same weights.", "The remaining notes are on the crystal's structure and ground state.", "Without spin–orbit coupling, a narrow gap in r²SCAN of a compound of Sb, Te, Hg or Tl can be too wide as well as too narrow."]}, "run_times": {"this_property": ["r²SCAN+SOC single point with band energies (18 atoms, 60 k-points, with a search for the band edges over many further k-points): 80 s on 16 vCPUs (AMD EPYC)."]}}